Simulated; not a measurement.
{"formula": "Gd3AsS5Cl2", "space_group": "Cc", "property": "Mössbauer parameters", "of": {"nucleus": "155Gd"}, "method": {"name": "r²SCAN", "program": "dft", "known_error": "In our tests its isomer shifts missed 17 measured ones by 0.02 mm/s on average, of a range of 0.7."}, "notes": ["The parameters are for atoms at rest. Velocities are for the γ ray of 86.5 keV. The coupling is eQVzz, for the ground level's tabulated quadrupole moment Q of +1270 mb (Stone, IAEA, INDC(NDS)-0833, 2021). A site's number counts its element's sites in the structure's order.", "The isomer shift is against a source in SmPd₃, from the density at the nucleus by a straight line that is fitted to the measured shifts of 17 sites. Thirteen of those sites are in closely related silicides, and none is in an oxide. In our tests on three metals, Vzz was 0.4 to 1.6 times the measured one.", "Spin–orbit coupling is left out, which can move the gradients at and beside Gd. In our tests it moved some heavy elements' by next to nothing, and Bi's in Bi₂Se₃ by over half.", "The gradients are those of the magnetic state, whose order, uneven filling of the orbitals or slight distortion can give a site a gradient or an asymmetry that the structure's symmetry forbids.", "Where the asymmetry is near 1, the signs and Vzz's axis say little.", "The remaining notes are on the crystal's structure and ground state.", "The gap in r²SCAN is typically 20 to 30% too narrow, by our tests.", "r²SCAN can choose the wrong magnetic order, or give one to a crystal that really has none."], "caution": "The crystal's structure or ground state is in some doubt; see the notes after the results.", "values": {"sites": {"Gd1": {"isomer_shift_mm_per_s": 0.56, "quadrupole_coupling_mm_per_s": 3.22, "Vzz_1e21_V_per_m2": 7.32, "asymmetry": 0.09, "Vzz_axis": "at 65° to its shortest bond (to S)"}, "Gd2": {"isomer_shift_mm_per_s": 0.59, "quadrupole_coupling_mm_per_s": 3.16, "Vzz_1e21_V_per_m2": 7.18, "asymmetry": 0.99}, "Gd3": {"isomer_shift_mm_per_s": 0.59, "quadrupole_coupling_mm_per_s": 4.28, "Vzz_1e21_V_per_m2": 9.72, "asymmetry": 0.5, "Vzz_axis": "at 82° to its shortest bond (to S)"}}, "mean_isomer_shift_mm_per_s": 0.58}, "structure": {"cell": {"a": 21.68, "b": 6.779, "c": 6.891, "beta": 98.78}, "sites": [["Gd", "4a", 0, 0.2013, 0], ["Gd", "4a", 0.1538, 0.2052, 0.6499], ["Gd", "4a", 0.3007, 0.2093, 0.1302], ["As", "4a", 0.4549, 0.189, 0.9381], ["S", "4a", 0.0324, 0.4273, 0.6679], ["S", "4a", 0.0739, 0.0551, 0.3302], ["S", "4a", 0.2299, 0.0572, 0.3924], ["S", "4a", 0.3858, 0.057, 0.4685], ["S", "4a", 0.4198, 0.4187, 0.1332], ["Cl", "4a", 0.1628, 0.3996, 0.0079], ["Cl", "4a", 0.2878, 0.402, 0.7709]], "relaxed_in": "r²SCAN", "starting_structure": "a guess, made by putting other elements into another crystal's structure, and relaxing or resizing it with learned potentials"}, "ground_state": {"method": "r²SCAN", "program": "dft", "energy_above_hull_meV_per_atom": 0, "magnetic_order": "ferrimagnetic", "kind_of_order_is_decided_in_this_method": false}, "notes_on_the_results": {"notes": ["At Gd2 the asymmetry is so near 1 that the quadrupole coupling and Vzz have no sign.", "No hyperfine field is given, since in our tests at Eu and Gd its contact part was 3 to 8 times the whole measured field.", "The remaining notes are on the crystal's structure and ground state.", "The magnetic order is undecided, since the lowest states are too close to rank with confidence."]}, "run_times": {"this_property": ["r²SCAN single point with electric field gradients (22 atoms, 100 k-points, spin-polarised): 2.1 min on 16 vCPUs (Intel Xeon)."]}}